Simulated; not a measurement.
{"title": "A matched pair for the selective deposition of HfO₂: Hf(NMe₂)₄, with butanal as the inhibitor, on W(110) and on SiOCH", "precursor": "Hf(NMe₂)₄ [tetrakis(dimethylamido)hafnium]", "inhibitor": "butanal", "co-reactant": "H₂O [water]", "series": ["Selective deposition: Hf(NMe₂)₄ [tetrakis(dimethylamido)hafnium], after each inhibitor, on two surfaces. The first is bare W(110), and the second is methylated amorphous SiO₂ (a model of SiOCH), with 2.8 Si–CH₃ and 1.4 OH per nm²", "Selective deposition: Hf(NMe₂)₄ [tetrakis(dimethylamido)hafnium], after butanal, on two surfaces. The first is bare W(110), and the second is each member in turn"], "method": "Plane-wave PAW DFT, on periodic slabs. Learned potentials quenched any glass and proposed the poses and paths, and r²SCAN+rVV10 refined the lowest, so it gives the structures, bond lengths and charges. The other functionals' energies are single points on those structures, with hybrids only where the slab has a gap. A lower pose or path may exist, and only a few sorts of first reaction were searched. On a layer those were up to three sorts at what is left of the surface, and one attack on the inhibitor.", "known_errors": "Such calculations failed our test of whether they predict a measured selectivity. A kinetic rule, which we fixed beforehand, turned their energies into a call of growth on one surface, on the other, or with no selectivity. It was right for 22 of 50 published cases (44%), where always saying “no selectivity” is right for 25. Of the 25 selective cases it got 6 and had 3 backwards, and it called 9 of the other 25 selective. Where all the functionals agreed it was right for 19 of 38. On 24 further cases it got 11, as does that same guess. This tests the slabs, the energies and that rule together, and says nothing of any one energy's accuracy. The simpler comparisons of rates that are given here weren't tested themselves, and neither they nor the methods' agreement should be read as a forecast of whether or where a film grows. Each surface is one small, ideal patch, which is taken to stay as it is. A rate is that of the most reactive site that was found, however scarce, so a face with few such sites can seem as reactive as one with many. Steps, grain boundaries, dirt, later reactions, the precursor's decomposition in the gas and the growth of nuclei are left out, so a ratio of first steps' rates isn't a film's selectivity. This method's transition states missed our check against measurements: r²SCAN+rVV10 put 18 of 19, mostly of small molecules on silicon and metals, lower against the gas than experiments do, and was off by 0.38 eV on average (76% of their mean size, or 3.7 decades in a rate at 250 °C), and rev-vdW-DF2 by 0.30 eV (59%). A second check judged r²SCAN+rVV10's mean errors by pass marks that we fixed beforehand. Its measurements are mostly of small molecules, and its desorptions mostly of weakly bound ones, near 200 K. The 55 free-energy barriers to desorption from metals were 22% off, mostly too high, which passes, but is no better than guessing one value for all (rev-vdW-DF2 was 30% off, mostly too low, and misses). Without Au and Ag r²SCAN+rVV10's error is 32%, which would miss. The 31 on bare oxides and graphite were 18% off, which passes (rev-vdW-DF2 was 29% off, and misses). The 20 prefactors of desorption were 1.5 decades off, mostly too high, which only just passes, but is no better than guessing one value for all. The 16 free-energy barriers to a first reaction on metals were 26% off, mostly too low, which misses (rev-vdW-DF2 was 26% off, mostly too low, and misses). The 14 free-energy barriers to a layer's decomposition on metals were 51% off, mostly too high, which misses, and is no better than guessing one value for all (rev-vdW-DF2 was 50% off, and misses). The worst was four times too high, in a perfect layer that left its fragments no free site, and 3 more layers gave no value. The 10 chances that a precursor reacts at a collision were 4.2 decades off, too high in 8, which misses, and is no better than guessing one value for all (rev-vdW-DF2 was 4.0 decades off, too high in 8, and misses). About half of those references are our estimates from the dose that saturates a face, whereas the calculation is for its best site. The 12 chances that H₂ or CH₄ reacts at a collision with a metal were 1.6 decades off, too high in 12, which passes (rev-vdW-DF2 was 1.0 decades off, too high in 10, and passes). The 43 full layers' densities were 27% off, which misses. On metals the outcome was right for 42 of 43 molecules that react on heating, and 18 of 27 that leave whole, which misses. Another 5 of its slowest cases hadn't ended. No rate was checked for a precursor of Mo, Ru or Hf, on a native oxide, or for any precursor on a layer. The SiOCH slab may not be in its lowest form. ", "definitions": "Energies are electronic ones, in eV, with no zero-point term. A binding energy, a top and a reaction energy count from the surface and the molecule apart, and are negative where they lie lower. A reaction's top is its highest saddle, or what stands in for one, and its products may lie higher still. Its barrier is that top above the whole molecule's bound state, as it's given. No barrier was searched between that state and the gas or a path's start, so the desorption barrier is taken as the binding's size. A reaction's values are those of the site where its path was followed, and its product may lie lower at another. A table of the fastest reaction's rates takes each method's own fastest at each temperature. But on a layer each reaction's way in from the gas was followed too, and gives the top where it's the harder step. A layer's loss counts from the intact layer, with any co-reactant apart. It's that of one of the better-held molecules, so a weaker one may go sooner, and the last ones later. A method that has no value for it is given r²SCAN+rVV10's in the fates. Those and the uptakes are a freshly dosed layer's, before any co-reactant. A star marks what is bound to the surface, and ·H a molecule or ligand that has taken up a hydrogen.", "rates": {"about": "Rates are by transition-state theory, from each named method's energies on r²SCAN+rVV10's structures, with a value for each temperature. The spread is the range of the methods' logarithms. rev-vdW-DF2 and optB88-vdW are close kin, so their agreement shows little. Gases are ideal, with their translation, rigid rotation, symmetry number and spin. Calculated vibrations are r²SCAN+rVV10's harmonic ones, of the whole molecule and of the surface's light atoms that it engages. A small imaginary one counts as real, and any under 50 cm⁻¹ is raised to that. Estimated vibrations come from a rule of ours, which turns a gas's rigid motions into soft vibrations and is fitted to calculated ones, so their prefactors are only typical ones. On 919 calculated states, most of them outside that fit, it misses the free energy's thermal part by 12% on average (about 13-fold in a rate at 280 °C), and by far more with bulky ligands, so it's shifted to match a like calculated state where there is one. For a bulky precursor that is bonded or reacting on an insulator's layer, that shift instead comes from fits of ours to how tightly its structure is held, made on about 4,000 calculated states. With each face left out in turn, they miss those states' thermal part by 5% on average (about threefold in a rate at 250 °C). They're less sure in the most crowded states, and at a top that is no saddle. On a conductor's layer the same fits are used, and are less sure, since they were made on insulators. They're corrected there by half of their mean miss on the clean face, for that precursor or else for others. Every site is taken to cover 0.2 nm², to match the calculated one, to ignore its neighbours and to trap each molecule that strikes it while it's empty. Desorption follows from that by detailed balance. “At once” marks a constant over kT/h, about 10¹³ s⁻¹, where this theory fails and no spread is given. A reaction's rate is how fast an unreacted site is converted for good, if that were its only reaction. A product can fall back until its by-product leaves, or until a further step uses it up, which is assumed to take a second. Only the time that a site spends unreacted is counted, so a rate can exceed that step's. A reaction with no barrier, whose product lies below the bound molecule, is taken straight from the gas, with no wait as that molecule, so its rate is an upper limit. A layer's group that leaves as a molecule counts as lost only once it's in the gas. An H atom that splits off an arriving molecule on a metal is assumed not to return. The rate includes the wait for a molecule, so it can't exceed the collisions, and methods that all reach that limit may still differ on the barrier. Tunnelling, other conformers and a weakly bound molecule's free gliding are left out, so the spread isn't the whole error. These are single steps on an ideal face, and not rates of growth.", "celsius": [150, 250, 350], "pressures_Pa": {"precursor": 10, "inhibitor": 100, "co-reactant": 100}}, "surfaces": {"W(110)": {"is": "bare W(110)", "work_function_eV": {"r²SCAN+rVV10": 4.99}}, "SiOCH": {"is": "methylated amorphous SiO₂ (a model of SiOCH), with 2.8 Si–CH₃ and 1.4 OH per nm²", "note": "This is one patch of 1.5 nm² of one glass, whose sites differ from each other and from other patches'. It has strained small rings, and hollows about 5 Å deep. Its methyls are all on top, where a real low-k film also has them inside, and often pores.", "slab's_band_edges_from_the_vacuum_eV": {"r²SCAN+rVV10": {"highest_filled": -7.73, "lowest_empty": -1.43}, "HSE06-D3(BJ)": {"highest_filled": -8.57, "lowest_empty": -1.24}}}}, "precursor_on_the_clean_surfaces": {"W(110)": {"cell": "1.13 nm², 64 atoms before the gas, 3×3 k-points and 510 eV", "whole_molecule": {"held_by": "3 bonds between its Hf and the face's W and 3 bonds between its N and the face's W", "shortest_distances_Å": {"its Hf to the face's W": 2.97, "its N to the face's W": 2.3}, "its_most_stretched_bond": "Hf–N, by 7%", "bader_charge_of_the_bound_molecule_e": -0.37, "binding_energy_eV": {"r²SCAN+rVV10": -4.02, "rev-vdW-DF2": -3.41, "optB88-vdW": -3.36, "spread": "0.66 eV (16%)"}, "vibrations": "calculated", "desorption": {"log10_prefactor_per_second_at_250_C": 23.8, "log10_rate_constant_per_second": {"r²SCAN+rVV10": [-23.7, -14.6, -8.5], "rev-vdW-DF2": [-16.6, -8.8, -3.6], "optB88-vdW": [-15.9, -8.3, -3.2], "spread": [7.8, 6.3, 5.3]}}}, "fastest_reaction_by_r²SCAN+rVV10_at_250_C": {"equation": "Hf(NMe₂)₄ → C₈H₂₃HfN₄* + H*, by C–H scission", "sort": "scission of one of its C–H bonds", "lengths_at_its_top_Å": {"C–H, parting": 1.48}, "bader_charge_of_the_gas's_atoms_at_its_end_e": -1.24, "barrier_eV": {"r²SCAN+rVV10": 0.4, "rev-vdW-DF2": 0.37, "optB88-vdW": 0.44, "spread": "0.07 eV (18%)"}, "top_eV": {"r²SCAN+rVV10": -3.62, "rev-vdW-DF2": -3.04, "optB88-vdW": -2.92, "spread": "0.70 eV (19%)"}, "reaction_energy_eV": {"r²SCAN+rVV10": -4.89, "rev-vdW-DF2": -4.13, "optB88-vdW": -3.96, "spread": "0.93 eV (19%)"}, "vibrations": "calculated", "log10_prefactor_per_second_at_250_C": 13.2}, "log10_rate_of_the_fastest_reaction_per_site_per_second": {"r²SCAN+rVV10": [4.1, 4.1, 4.0], "rev-vdW-DF2": [4.1, 4.1, 4.0], "optB88-vdW": [4.1, 4.1, 4.0], "spread": [0.0, 0.0, 0.0]}, "other_reactions": [{"equation": "Hf(NMe₂)₄ → Hf(NMe₂)₃* + NMe₂*", "doubts": ["Some of these results are doubtful; see the notes after them."], "r²SCAN+rVV10": {"top_eV": -3.58, "reaction_energy_eV": -4.24}, "notes_on_the_results": {"doubts": ["At 250 °C its product mostly falls back.", "One of its bonds parts where no saddle was located, so its saddle is that of another stage."]}}]}, "SiOCH": {"cell": "1.45 nm², 109 atoms before the gas, 1×1 k-points and 540 eV", "whole_molecule": {"held_by": "1 bond between its Hf and the face's O and 1 bond between its N and the face's Si", "shortest_distances_Å": {"its Hf to the face's O": 2.18, "its N to the face's Si": 1.95}, "its_most_stretched_bond": "Hf–N, by 14%", "bader_charge_of_the_bound_molecule_e": 0.03, "binding_energy_eV": {"r²SCAN+rVV10": -1.24, "rev-vdW-DF2": -1.01, "optB88-vdW": -1.37, "HSE06-D3(BJ)": -1.23, "ωB97M-V": -1.37, "spread": "0.36 eV (29%)"}, "vibrations": "calculated", "desorption": {"log10_prefactor_per_second_at_250_C": 22.2, "log10_rate_constant_per_second": {"r²SCAN+rVV10": [9.4, 11.9, "at once"], "rev-vdW-DF2": [12.1, "at once", "at once"], "optB88-vdW": [7.8, 10.5, 12.4], "HSE06-D3(BJ)": [9.4, 11.9, "at once"], "ωB97M-V": [7.8, 10.6, 12.5], "spread": [4.3, null, null]}}}, "fastest_reaction_by_r²SCAN+rVV10_at_250_C": {"equation": "O–H* + Hf(NMe₂)₄ → O–Hf(NMe₂)₃* + HNMe₂", "doubts": ["Some of these results are doubtful; see the notes after them."], "sort": "exchange of its NMe₂ with the face's O–H", "reaction_energy_with_the_by_product_in_the_gas_eV": {"r²SCAN+rVV10": -1.59, "rev-vdW-DF2": -1.5, "optB88-vdW": -1.76, "HSE06-D3(BJ)": -1.75, "ωB97M-V": -1.67, "spread": "0.26 eV (16%)"}, "desorption_barrier_of_the_by_product_eV": {"r²SCAN+rVV10": 0.82, "rev-vdW-DF2": 0.71, "optB88-vdW": 0.85, "HSE06-D3(BJ)": 0.75, "ωB97M-V": 0.87, "spread": "0.16 eV (20%)"}, "vibrations": "calculated", "notes_on_the_results": {"doubts": ["No barrier was found on the path to its product, so its rate is an upper limit."]}}, "log10_rate_of_the_fastest_reaction_per_site_per_second": {"r²SCAN+rVV10": [4.1, 4.1, 4.0], "rev-vdW-DF2": [4.1, 4.1, 4.0], "optB88-vdW": [4.1, 4.1, 4.0], "HSE06-D3(BJ)": [4.1, 4.1, 4.0], "ωB97M-V": [4.1, 4.1, 4.0], "spread": [0.0, 0.0, 0.0]}}}, "inhibitor_on_the_clean_surfaces": {"W(110)": {"cell": "1.13 nm², 64 atoms before the gas, 3×3 k-points and 540 eV", "whole_molecule": {"held_by": "2 bonds between its O and the face's W and 4 bonds between its C and the face's W", "shortest_distances_Å": {"its O to the face's W": 2.07, "its C to the face's W": 2.24}, "its_most_stretched_bond": "C–O, by 20%", "bader_charge_of_the_bound_molecule_e": -1.05, "binding_energy_eV": {"r²SCAN+rVV10": -2.76, "rev-vdW-DF2": -2.35, "optB88-vdW": -2.26, "spread": "0.50 eV (18%)"}, "vibrations": "calculated", "desorption": {"log10_prefactor_per_second_at_250_C": 18.8, "log10_rate_constant_per_second": {"r²SCAN+rVV10": [-13.9, -7.7, -3.4], "rev-vdW-DF2": [-9.1, -3.8, -0.2], "optB88-vdW": [-8.0, -2.9, 0.6], "spread": [5.9, 4.8, 4.0]}}}, "fastest_reaction_by_r²SCAN+rVV10_at_250_C": {"equation": "butanal → C₄H₇O* + H*, by C–H scission", "doubts": ["Some of these results are doubtful; see the notes after them."], "sort": "scission of one of its C–H bonds", "lengths_at_its_top_Å": {"C–H, parting": 1.56}, "bader_charge_of_the_gas's_atoms_at_its_end_e": -1.64, "barrier_eV": {"r²SCAN+rVV10": 0.34, "rev-vdW-DF2": 0.33, "optB88-vdW": 0.36, "spread": "0.03 eV (9%)"}, "top_eV": {"r²SCAN+rVV10": -2.42, "rev-vdW-DF2": -2.02, "optB88-vdW": -1.9, "spread": "0.52 eV (21%)"}, "reaction_energy_eV": {"r²SCAN+rVV10": -3.08, "rev-vdW-DF2": -2.65, "optB88-vdW": -2.55, "spread": "0.53 eV (17%)"}, "vibrations": "calculated", "log10_prefactor_per_second_at_250_C": 13.2, "notes_on_the_results": {"doubts": ["By r²SCAN+rVV10 at 250 °C its H could return within a second, so its rate holds only if that H is carried off.", "Its reaction energy is that of a lower form of the product, to which no way was calculated."]}}, "log10_rate_of_the_fastest_reaction_per_site_per_second": {"r²SCAN+rVV10": [5.5, 5.4, 5.4], "rev-vdW-DF2": [5.5, 5.4, 5.4], "optB88-vdW": [5.5, 5.4, 5.4], "spread": [0.0, 0.0, 0.0]}}, "SiOCH": {"cell": "1.45 nm², 109 atoms before the gas, 1×1 k-points and 540 eV", "whole_molecule": {"held_by": "1 hydrogen bond between its O and the face's H", "shortest_distances_Å": {"its O to the face's H": 1.72}, "bader_charge_of_the_bound_molecule_e": 0.03, "binding_energy_eV": {"r²SCAN+rVV10": -0.84, "rev-vdW-DF2": -0.8, "optB88-vdW": -1.0, "HSE06-D3(BJ)": -0.9, "ωB97M-V": -0.87, "spread": "0.20 eV (24%)"}, "vibrations": "calculated", "desorption": {"log10_prefactor_per_second_at_250_C": 17.4, "log10_rate_constant_per_second": {"r²SCAN+rVV10": [8.7, 10.3, 11.5], "rev-vdW-DF2": [9.2, 10.8, 11.8], "optB88-vdW": [6.7, 8.8, 10.1], "HSE06-D3(BJ)": [8.0, 9.8, 11.0], "ωB97M-V": [8.3, 10.1, 11.2], "spread": [2.5, 2.0, 1.7]}}}, "fastest_reaction_by_r²SCAN+rVV10_at_250_C": {"equation": "O–H* + butanal → O–(butanal·H)*", "sort": "addition of the face's O–H across its C=O bond", "lengths_at_its_top_Å": {"O–H, parting": 1.73, "H–O, forming": 1.01, "C–O, forming": 2.22}, "bader_charge_of_the_gas's_atoms_at_its_end_e": 0.02, "barrier_eV": {"r²SCAN+rVV10": 1.69, "rev-vdW-DF2": 1.59, "optB88-vdW": 1.61, "HSE06-D3(BJ)": 1.81, "ωB97M-V": 1.83, "spread": "0.24 eV (14%)"}, "top_eV": {"r²SCAN+rVV10": 0.85, "rev-vdW-DF2": 0.79, "optB88-vdW": 0.6, "HSE06-D3(BJ)": 0.91, "ωB97M-V": 0.96, "spread": "0.36 eV (42%)"}, "reaction_energy_eV": {"r²SCAN+rVV10": -0.83, "rev-vdW-DF2": -0.73, "optB88-vdW": -0.87, "HSE06-D3(BJ)": -0.9, "ωB97M-V": -0.85, "spread": "0.17 eV (20%)"}, "vibrations": "calculated", "log10_prefactor_per_second_at_250_C": 12.2}, "log10_rate_of_the_fastest_reaction_per_site_per_second": {"r²SCAN+rVV10": [-11.2, -9.1, -8.0], "rev-vdW-DF2": [-10.6, -8.6, -8.6], "optB88-vdW": [-8.3, -6.9, -7.5], "HSE06-D3(BJ)": [-12.0, -9.7, -8.2], "ωB97M-V": [-12.6, -10.2, -8.6], "spread": [4.3, 3.3, 1.1]}, "other_reactions": [{"equation": "butanal → C₄H₈O(CH₃)*, with what it took from the face in brackets", "r²SCAN+rVV10": {"top_eV": 1.81, "reaction_energy_eV": -1.7}}]}}, "inhibitor_layers": {"W(110)": {"form": "a layer of C₄H₇O from butanal, held by O–W and C–W bonds (butanal → C₄H₇O* + ½ H₂)", "height_Å": 5.2, "bonds_to_the_face": {"C–W": {"mean_Å": 2.38}, "O–W": {"for_each_molecule": 1.5, "mean_Å": 2.09}}, "share_of_the_face_hidden_from_above": 0.92, "widest_opening_from_above_Å": 1.2, "widest_opening_with_one_missing_Å": 2.7, "energy_of_adding_the_first_eV": {"r²SCAN+rVV10": -2.32, "rev-vdW-DF2": -2.05, "optB88-vdW": -1.98, "spread": "0.34 eV (15%)"}, "loss_by_H₂O": {"equation": "C₄H₇O* + H₂O → butanal + OH*", "doubts": ["Some of these results are doubtful; see the notes after them."], "top_eV": {"r²SCAN+rVV10": 0.64, "rev-vdW-DF2": 0.76, "optB88-vdW": 0.74, "spread": "0.12 eV (19%)"}, "reaction_energy_with_the_by_product_in_the_gas_eV": {"r²SCAN+rVV10": 1.0, "rev-vdW-DF2": 0.95, "optB88-vdW": 0.92, "spread": "0.08 eV (8%)"}, "vibrations": "calculated", "log10_rate_per_molecule_per_second": {"r²SCAN+rVV10": [-6.5, -5.0], "rev-vdW-DF2": [-7.9, -6.1, -4.9], "optB88-vdW": [-7.7, -4.8]}, "notes_on_the_results": {"doubts": ["A stretch of its way has no located saddle, and a higher one may lie there.", "The layer is crowded, in that its weakest molecule gains 0.4 eV less than a lone one in r²SCAN+rVV10. Any one molecule's loss can relieve that, so a fast loss may only thin the layer."]}}}, "SiOCH": {"no_layer": "No layer was built, since by r²SCAN+rVV10 the whole molecule leaves within a second even at 100 °C, and no reaction that was found would leave a lasting product within an hour at 1 kPa and up to 400 °C."}}, "precursor_on_a_full_layer": {"W(110)": {"cell": "1.48 nm², with 156 atoms in the slab and its layer, 2×2 k-points and a cutoff of 540 eV", "whole_molecule": {"held_by": "no bond or hydrogen bond, going by distances", "shortest_distances_Å": {"its H to an inhibitor's O": 2.33}, "height_of_its_Hf_above_the_undisturbed_layer's_highest_heavy_atom_Å": 2.5, "bader_charge_of_the_bound_molecule_e": 0.03, "binding_energy_eV": {"r²SCAN+rVV10": -0.71, "rev-vdW-DF2": -0.57, "optB88-vdW": -0.91, "spread": "0.34 eV (48%)"}, "vibrations": "estimated", "desorption": {"log10_rate_constant_per_second": {"r²SCAN+rVV10": [11.9, "at once", "at once"], "rev-vdW-DF2": ["at once", "at once", "at once"], "optB88-vdW": [9.6, 11.4, 12.7]}}}, "fastest_reaction_by_r²SCAN+rVV10_at_250_C": {"equation": "Hf(NMe₂)₄ → C₈H₂₃HfN₄* + H*, by C–H scission", "doubts": ["Some of these results are doubtful; see the notes after them."], "sort": "scission of one of its C–H bonds", "lengths_at_its_top_Å": {"C–H, parting": 1.7}, "barrier_eV": {"r²SCAN+rVV10": 1.41, "rev-vdW-DF2": 1.43, "optB88-vdW": 1.46, "spread": "0.05 eV (4%)"}, "top_eV": {"r²SCAN+rVV10": 0.7, "rev-vdW-DF2": 0.86, "optB88-vdW": 0.55, "spread": "0.31 eV (44%)"}, "reaction_energy_eV": {"r²SCAN+rVV10": -0.09, "rev-vdW-DF2": 0.08, "optB88-vdW": -0.21, "spread": "0.29 eV"}, "vibrations": "estimated", "log10_prefactor_per_second_at_250_C": 10.6, "notes_on_the_results": {"doubts": ["By r²SCAN+rVV10 at 250 °C its H could return within a second, so its rate holds only if that H is carried off.", "Its saddle wasn't followed down to the reactants and the products.", "Its product has a HfC₈H₂₃N₄ with no bond to the face or the layer. Whether that would stay wasn't calculated."]}}, "log10_rate_of_the_fastest_reaction_per_site_per_second": {"r²SCAN+rVV10": [-11.7, -10.4, -9.5], "rev-vdW-DF2": [-13.6, -11.9, -10.8], "optB88-vdW": [-10.0, -9.0, -8.3], "spread": [3.6, 2.9, 2.5]}, "other_reactions": [{"equation": "Hf(NMe₂)₄ → Hf(NMe₂)₃* + NMe₂*", "doubts": ["Its way in between the inhibitors wasn't followed all the way from the gas, and may have a higher point.", "Some of these results are doubtful; see the notes after them."], "r²SCAN+rVV10": {"top_eV": 2.38, "reaction_energy_eV": 0.44}, "notes_on_the_results": {"doubts": ["The search moved inhibitors by up to 3.6 Å across the face, and the energies include that. No barrier to those moves was calculated, so the layer may block more than this shows."]}}]}}, "precursor_on_a_layer_with_one_molecule_missing": {"W(110)": {"cell": "1.48 nm², with 144 atoms in the slab and its layer, 2×2 k-points and a cutoff of 540 eV", "whole_molecule": {"held_by": "no bond or hydrogen bond, going by distances", "shortest_distances_Å": {"its H to the face's W": 2.32}, "height_of_its_Hf_above_the_undisturbed_layer's_highest_heavy_atom_Å": 1.0, "bader_charge_of_the_bound_molecule_e": 0.08, "binding_energy_eV": {"r²SCAN+rVV10": -1.18, "rev-vdW-DF2": -0.93, "optB88-vdW": -1.3, "spread": "0.37 eV (31%)"}, "vibrations": "estimated", "desorption": {"log10_prefactor_per_second_at_250_C": 19.1, "log10_rate_constant_per_second": {"r²SCAN+rVV10": [6.4, 8.8, 10.5], "rev-vdW-DF2": [9.3, 11.2, 12.4], "optB88-vdW": [5.0, 7.7, 9.5], "spread": [4.3, 3.5, 2.9]}}}, "fastest_reaction_by_r²SCAN+rVV10_at_250_C": {"equation": "Hf(NMe₂)₄ → C₈H₂₃HfN₄* + H*, by C–H scission", "doubts": ["Some of these results are doubtful; see the notes after them."], "sort": "scission of one of its C–H bonds", "lengths_at_its_top_Å": {"C–H, parting": 1.58}, "barrier_eV": {"r²SCAN+rVV10": 0.73, "rev-vdW-DF2": 0.74, "optB88-vdW": 0.92, "spread": "0.19 eV (26%)"}, "top_eV": {"r²SCAN+rVV10": -0.45, "rev-vdW-DF2": -0.2, "optB88-vdW": -0.38, "spread": "0.25 eV (56%)"}, "vibrations": "estimated", "log10_prefactor_per_second_at_250_C": 11.3, "notes_on_the_results": {"doubts": ["By r²SCAN+rVV10 at 250 °C its H could return within a second, so its rate holds only if that H is carried off."]}}, "log10_rate_of_the_fastest_reaction_per_site_per_second": {"r²SCAN+rVV10": [2.7, 1.4, 0.6], "rev-vdW-DF2": [-0.3, -1.1, -1.5], "optB88-vdW": [1.8, 0.7, 0.0], "spread": [3.0, 2.5, 2.1]}, "other_reactions": [{"equation": "Hf(NMe₂)₄ → Hf(NMe₂)₃* + NMe₂*", "r²SCAN+rVV10": {"top_eV": -0.85}, "notes_on_the_results": {"doubts": ["At 250 °C its product mostly falls back."]}}, {"equation": "[C₄H₇O]* + Hf(NMe₂)₄ → NMe₂* + [C₄H₇O]Hf(NMe₂)₃*, where the inhibitor's group is in square brackets"}]}}, "comparison": {"about": "These are calculated steps on ideal slabs, and no forecast of whether or where a film grows, even where the methods agree. A rule that we built on such steps called 22 of 50 published cases of selective deposition rightly (44%), where always saying “no selectivity” gets 25. What follows comes from the same states as the rates above. The precursor's uptake is how often an empty site gains it for at least a second. Where the bound molecule stays that long, every collision is assumed to count, less any that a calculated saddle before that state turns back. Otherwise it's the collisions times the chance of its likeliest reaction that leaves its central atom there. It has a range where a product can fall back or carry that atom off, or where the whole molecule, if it ignored its neighbours, would fill most sites but leaves within a second, as the further step that uses that state up takes a second or no time. Where r²SCAN+rVV10 has a by-product leave within that second, its calculated exit is the further step, and gives no range. By our own criterion the inhibitor stays where a lone molecule takes the layer's form within 100 s at 100 Pa, and then can't return to the gas within a second. A form that loses an H to a metal, or an acidic one to a bare metallic nitride's N or a metal's adsorbed O (whose hop to the metal is assumed), stays instead unless it's over 0.2 eV uphill in free energy, with that H adsorbed or gone as H₂ at 0.1 Pa, and always where we lack the H's energy. The layer is then taken to be complete, unless heat removes one of its molecules, or takes one over the top of a scission on a metal (other than a β hydrogen's), within a second, which may only thin it, and the precursor then has no rate. Nor has it where a form that wouldn't last crosses such a top, or loses one of two fragments other than H, sooner than it returns to the gas. Otherwise, where no form stays the surface is taken to be clean, though a few molecules may still break there, and where only another form does, whose layer wasn't calculated, the precursor has no rate. A layer is full by our own cut-off on what a further molecule gains, and a missing molecule's site is as it was before the inhibitor came. Further bonds, cross-links and reactions of a molecule's leftover ligands are left out, and only a few sorts of loss were searched. A form that has given off a by-product is assumed not to return, though on a hydroxylated oxide it might, by taking a neighbouring OH's proton.", "the_inhibitor's_fate": {"W(110)": {"note": "These leave out its decomposition, which has no calculated rate.", "r²SCAN+rVV10": ["stays unless it decomposes", "stays unless it decomposes", "stays unless it decomposes"], "rev-vdW-DF2": ["stays unless it decomposes", "stays unless it decomposes", "stays unless it decomposes"], "optB88-vdW": ["stays unless it decomposes", "stays unless it decomposes", "stays unless it decomposes"]}, "SiOCH": {"r²SCAN+rVV10": ["reacts too slowly to stay", "reacts too slowly to stay", "reacts too slowly to stay"], "rev-vdW-DF2": ["reacts too slowly to stay", "reacts too slowly to stay", "reacts too slowly to stay"], "optB88-vdW": ["reacts too slowly to stay", "reacts too slowly to stay", "reacts too slowly to stay"], "HSE06-D3(BJ)": ["reacts too slowly to stay", "reacts too slowly to stay", "reacts too slowly to stay"], "ωB97M-V": ["reacts too slowly to stay", "reacts too slowly to stay", "reacts too slowly to stay"]}}, "log10_of_the_precursor's_uptake_on_W(110)_over_that_on_SiOCH": {"without the inhibitor": {"r²SCAN+rVV10": [0.0, 0.0, 0.0], "rev-vdW-DF2": [0.0, 0.0, 0.0], "optB88-vdW": [0.0, 0.0, 0.0], "spread": [0.0, 0.0, 0.0]}}, "at_250_C": {"the inhibitor": "By r²SCAN+rVV10, on W(110) the inhibitor stays unless it decomposes, and on SiOCH it reacts too slowly to stay. On W(110) no rate is given for the layer's loss by heat.", "without the inhibitor": "By r²SCAN+rVV10, on W(110) the precursor binds by 4.0 eV and stays, and is assumed to be taken up at every collision, which is an upper limit, as any barrier on its way in is left out. On SiOCH the precursor is taken up by reacting (O–H* + Hf(NMe₂)₄ → O–Hf(NMe₂)₃* + HNMe₂), at about 10^4 s⁻¹. On SiOCH DFT didn't search for a barrier on the way to that path's start, so the rate may be too high. Its calculated uptake is within tenfold on the two by all 3 methods. It's over 1 s⁻¹ on both by all 3 methods."}}, "run_times": {"about": "Measured hours of all the calculations that this pair draws on, most of which other records share. A card is a GPU.", "programs": ["dft", "dft", "PET-MAD-S 1.6.0", "simple-dftd3 1.7"], "r²SCAN+rVV10": {"core_hours": 1045.85}, "rev-vdW-DF2": {"core_hours": 115.12}, "optB88-vdW": {"core_hours": 118.16}, "HSE06-D3(BJ)": {"core_hours": 0.12, "card_hours": 0.05}, "ωB97M-V": {"core_hours": 0.41, "card_hours": 0.12}, "searches, and other runs": {"core_hours": 406.23, "card_hours": 0.22}}}